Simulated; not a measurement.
{"material": "Yb on InGaP₂(001)", "family": "semiconductors under one contact", "design": {"semiconductor": "InGaP2", "face": "(001)", "contact": "Yb"}, "name": "Yb on InGaP₂(001)", "semiconductor": "InGaP2", "semiconductor_face": "(001)", "contact": "Yb", "contact_structure": "fcc", "contact_space_group": "Fm-3m", "spin": "none, so any magnetic order is left out", "terminating_element": null, "segregated_element": null, "method": "Periodic cells of alternating semiconductor and contact, each with two interfaces and its own orientation of the contact, which takes the strain. The learned potential PET-MAD chose each cell's endings and arrangement. Our DFT code then relaxed all but the semiconductor's middle in r²SCAN (PAW, 480 eV). A barrier joins r²SCAN's Fermi level to the bulk's HSE06 band edges through the electrostatic potential in that middle, with spin–orbit coupling in the valence edge. It and the interface energy are means of the cell's two interfaces. The interface energy is against the bulk semiconductor and the strained contact, whose strain energy is r²SCAN's, at the chemical potentials given, which are in the middle of any range that is left free, and against the pure element for any added atoms. What any stress in that crystal adds to their difference is taken out. The comparison with measurements doesn't test that strain energy. The interface energy with no reservoir has each cell at the potentials that favour it least, of those that the two crystals allow with the difference between the two mixed elements held as given. A relaxation has settled once its forces are under 0.12 eV/Å and the next step promises under 0.03 eV, or once they are under 0.35 eV/Å and two steps have gained under 0.03 eV.", "check_against_measurements": {"summary": "The calculated electron barriers were compared with 84 published values, for cleanly laid metals and a few silicides on 16 semiconductors, and their difference between two semiconductors under one contact was 0.42 eV off (root mean square), or 0.38 eV without two partly finished cases. Diamond, SiC, GaN and ZnO were then set aside, as their barriers had been 0.6 to 1.2 eV off in separate checks of changing the contact, and on the other eleven it was 0.30 eV off, against 0.58 eV for predicting none, with barriers that were 0.16 eV too low on average, and nearly 0.4 eV on ZnS, ZnTe and CdTe. The difference between two contacts on one III–V crystal was worse than predicting none, and so was that between two nitrides or other such compounds on Si or Ge. On Ge, counting a later comparison, six of the seven contacts that were calculated under 0.35 eV measure 0.49 to 0.60. The ordered alloys, InAs, GaSb, AlSb, AlP, BP, BAs, BeTe, CdSe, the polar faces of CdS, compound contacts on any of these but Si and Ge, hole barriers, interface energies and the effect of changing the face are unchecked.", "properties": {"electron barrier": {"bar": "missed, with an error in a change of 0.42 eV, against a bar of 0.40 and 1.50 for predicting no change, once two partly finished cases are counted", "least_change_taken_as_resolved": "0.45 eV"}}, "failed": {"a barrier's change between two contacts on one III–V crystal": "an error in a change of 0.22 eV, against a bar of 0.40 and 0.17 for predicting no change", "a barrier's change between two nitrides or other such compounds on Si or Ge": "an error in a change of 0.36 eV, against a bar of 0.40 and 0.26 for predicting no change"}}, "notes": ["every interface is clean and at 0 K; the search lets the outer 3 to 4 Å of each crystal mix, which for a reactive metal can take up most or all of the contact, as that may be only 11 Å thick", "the search is short and can miss the lowest arrangement, and the barriers have no image lowering or band bending", "the k-mesh is shifted to leave out the zone's centre, so states at a band's very edge aren't sampled; a negative barrier means that the Fermi level lies in the band, and its size is rough", "VASP supplied the band edges' small steps from the k-mesh to the true extrema, and the spin–orbit shift", "the two mixed elements' chemical potentials differ as the energies of formation of InP and GaP do, or as nearly as the contact allows", "InGaP₂ is an ordered crystal, which stands for the alloy with equal parts"], "caution": "Some of these results are doubtful; see the notes after them.", "electron_barrier_eV": 0.29, "hole_barrier_eV": 1.44, "hse06_band_gap_eV": 1.73, "interface_energy_J_per_m2": -2.68, "interface_energy_with_no_reservoir_J_per_m2": -2.52, "values_are": "means over the cells", "cells_without_a_result": 0, "barrier_standard_error_eV": 0.18, "barrier_standard_error_is": "from the difference between a cell's two interfaces", "chemical_potentials_against_the_elements_eV": {"In": -0.35, "Ga": -0.64, "P": -0.35, "Yb": 0.0}, "cells": [{"contact_face": "(110)", "contact_strains_percent": [3.2, -2.7], "area_angstrom2": 96.1, "formula": "Ga24In24P56Yb36", "electron_barrier_eV": 0.25, "hole_barrier_eV": 1.49, "interface_energy_J_per_m2": -2.76, "depth_of_the_deepest_atom_whose_bonding_differs_from_the_bulks_angstrom": 4.4, "k_mesh": [4, 4, 1], "largest_force_eV_per_angstrom": 0.082, "relaxation_settled": true, "thickest_mixed_layer_angstrom": 7.3, "contact_atoms": 36, "contact_atoms_over_3.6_angstrom_from_the_semiconductors": 3, "structure_from_the_learned_potential": {"lattice_angstrom": [[4.002, 8.004, 0.0], [-8.004, 8.004, 0.0], [0.636, -6.339, 37.843]], "species": ["P", "P", "P", "Yb", "Yb", "Yb", "P", "Yb", "Yb", "P", "In", "Yb", "P", "Yb", "P", "In", "In", "In", "In", "Yb", "In", "Yb", "Yb", "P", "P", "P", "P", "P", "P", "Ga", "Ga", "Ga", "Ga", "Ga", "Ga", "P", "P", "P", "P", "P", "P", "In", "In", "In", "In", "In", "In", "P", "P", "P", "P", "P", "P", "Ga", "Ga", "Ga", "Ga", "Ga", "Ga", "P", "P", "P", "P", "P", "P", "In", "In", "In", "In", "In", "In", "P", "P", "P", "P", "P", "P", "Ga", "Ga", "Ga", "Ga", "Ga", "Ga", "P", "P", "P", "P", "P", "P", "In", "In", "In", "In", "In", "In", "P", "P", "P", "P", "P", "P", "Ga", "Ga", "Ga", "Ga", "Ga", "Ga", "Yb", "Yb", "P", "Yb", "Yb", "Yb", "P", "P", "P", "Yb", "Yb", "P", "P", "Yb", "Yb", "Yb", "Yb", "P", "Yb", "Yb", "Yb", "Yb", "Yb", "Yb", "Yb", "Yb", "Yb", "Yb", "Yb", "Yb", "Yb", "Yb", "Yb"], "cartesian_positions_angstrom": [[-6.254, 6.876, -16.11], [-4.278, 8.044, -15.401], [2.45, 4.415, -14.876], [-1.84, 2.852, -14.22], [-1.166, 8.661, -14.505], [-3.065, 13.43, -13.3], [-0.953, 11.585, -14.287], [-3.656, 6.19, -13.011], [-4.747, 10.052, -13.108], [1.444, 8.361, -12.764], [-7.675, 8.588, -12.801], [0.748, 5.573, -12.687], [-1.777, 4.384, -11.652], [-0.168, 10.522, -11.634], [-2.556, 8.578, -11.625], [-1.756, 13.143, -10.288], [0.514, 2.82, -10.975], [-1.887, 6.695, -10.042], [3.062, 4.491, -10.64], [2.133, 7.956, -9.823], [-2.442, 10.37, -9.623], [-5.821, 8.225, -9.786], [-2.006, 3.828, -8.898], [0.167, 6.062, -8.579], [-0.078, 9.922, -8.522], [-3.953, 6.057, -8.429], [-3.86, 13.985, -8.595], [0.017, 1.943, -8.454], [-4.348, 10.034, -8.155], [-4.151, 3.958, -6.989], [-3.953, 8.027, -6.946], [-4.019, 12.109, -7.063], [0.022, -0.06, -7.027], [0.2, 3.99, -7.043], [-0.017, 7.952, -7.1], [-2.063, 12.016, -5.706], [-6.002, 7.977, -5.712], [-5.945, 12.043, -5.687], [1.996, 7.997, -5.766], [-1.981, 3.995, -5.796], [-1.95, 7.991, -5.714], [-2.001, 10.005, -4.164], [-6.003, 6.003, -4.164], [-6.003, 10.005, -4.164], [2.001, 6.003, -4.164], [-2.001, 2.001, -4.164], [-2.001, 6.003, -4.164], [0.0, 10.005, -2.616], [-4.002, 6.003, -2.616], [-4.002, 10.005, -2.616], [-4.002, 14.007, -2.616], [0.0, 2.001, -2.616], [0.0, 6.003, -2.616], [-4.002, 4.002, -1.308], [-4.002, 8.004, -1.308], [-4.002, 12.006, -1.308], [0.0, 0.0, -1.308], [0.0, 4.002, -1.308], [0.0, 8.004, -1.308], [-2.001, 12.006, 0.0], [-6.003, 8.004, 0.0], [-6.003, 12.006, 0.0], [2.001, 8.004, 0.0], [-2.001, 4.002, 0.0], [-2.001, 8.004, 0.0], [-2.001, 10.005, 1.549], [-6.003, 6.003, 1.549], [-6.003, 10.005, 1.549], [2.001, 6.003, 1.549], [-2.001, 2.001, 1.549], [-2.001, 6.003, 1.549], [0.0, 10.005, 3.098], [-4.002, 6.003, 3.098], [-4.002, 10.005, 3.098], [-4.002, 14.007, 3.098], [0.0, 2.001, 3.098], [0.0, 6.003, 3.098], [-4.002, 4.002, 4.406], [-4.002, 8.004, 4.406], [-4.002, 12.006, 4.406], [0.0, 0.0, 4.406], [0.0, 4.002, 4.406], [0.0, 8.004, 4.406], [-1.991, 11.974, 5.699], [-5.989, 8.016, 5.687], [-6.022, 12.123, 5.724], [1.991, 7.95, 5.747], [-2.002, 3.999, 5.773], [-1.995, 7.919, 5.714], [-6.002, 10.076, 7.129], [-5.932, 5.996, 7.183], [-2.055, 9.933, 7.188], [1.946, 9.955, 7.246], [-1.967, 5.985, 7.363], [1.994, 6.034, 7.432], [0.052, 1.897, 8.751], [-4.026, 5.98, 8.887], [-4.046, 10.143, 8.743], [-0.133, 9.908, 8.877], [-3.82, 14.056, 8.891], [-0.094, 6.052, 9.172], [-4.534, 8.147, 9.885], [0.909, 3.714, 10.044], [-3.08, 11.998, 10.004], [-0.449, 11.893, 10.26], [-7.331, 8.115, 10.313], [-0.655, 8.157, 10.541], [-1.967, 1.967, 10.79], [2.263, 6.095, 10.996], [-2.828, 8.29, 11.69], [-5.221, 10.263, 12.112], [-2.015, 5.472, 11.566], [-5.556, 6.235, 11.958], [-0.052, 3.424, 12.386], [0.745, 8.095, 12.665], [-3.982, 12.809, 13.015], [-1.382, 10.628, 13.076], [-0.306, 0.311, 13.358], [-3.98, 4.969, 14.108], [-5.712, 8.62, 14.549], [-2.968, 7.521, 14.689], [1.389, 5.151, 14.362], [-1.804, 3.34, 14.635], [-2.489, 13.889, 15.319], [-1.707, 9.794, 15.932], [0.747, 8.3, 15.966], [-0.264, 11.924, 17.228], [-7.59, 9.367, 16.853], [-0.693, 5.156, 17.837], [-4.362, 10.743, 16.17], [-2.076, 1.898, 19.721], [-4.988, 7.237, 18.708], [1.823, 3.049, 20.008], [-1.739, 8.857, 18.787], [-4.945, 14.074, 18.146], [-2.536, 5.414, 21.333], [-4.482, 8.999, 22.484], [0.724, 6.811, 21.277], [-1.944, 11.579, 21.485], [-7.475, 7.152, 21.422]]}, "structure_relaxed_in_r2scan": {"lattice_angstrom": [[4.002, 8.004, 0.0], [-8.004, 8.004, 0.0], [0.463, -6.268, 36.494]], "species": ["P", "P", "P", "Yb", "Yb", "Yb", "P", "Yb", "Yb", "P", "In", "Yb", "P", "Yb", "P", "In", "In", "In", "In", "Yb", "In", "Yb", "Yb", "P", "P", "P", "P", "P", "P", "Ga", "Ga", "Ga", "Ga", "Ga", "Ga", "P", "P", "P", "P", "P", "P", "In", "In", "In", "In", "In", "In", "P", "P", "P", "P", "P", "P", "Ga", "Ga", "Ga", "Ga", "Ga", "Ga", "P", "P", "P", "P", "P", "P", "In", "In", "In", "In", "In", "In", "P", "P", "P", "P", "P", "P", "Ga", "Ga", "Ga", "Ga", "Ga", "Ga", "P", "P", "P", "P", "P", "P", "In", "In", "In", "In", "In", "In", "P", "P", "P", "P", "P", "P", "Ga", "Ga", "Ga", "Ga", "Ga", "Ga", "Yb", "Yb", "P", "Yb", "Yb", "Yb", "P", "P", "P", "Yb", "Yb", "P", "P", "Yb", "Yb", "Yb", "Yb", "P", "Yb", "Yb", "Yb", "Yb", "Yb", "Yb", "Yb", "Yb", "Yb", "Yb", "Yb", "Yb", "Yb", "Yb", "Yb"], "cartesian_positions_angstrom": [[-7.074, 6.19, -16.148], [-3.829, 8.341, -15.021], [2.185, 4.158, -14.614], [-1.837, 2.715, -13.804], [-1.104, 8.696, -14.18], [-2.963, 13.35, -13.425], [-0.847, 11.603, -14.042], [-3.519, 6.196, -12.813], [-4.71, 10.052, -12.73], [1.297, 8.345, -12.546], [-7.73, 8.31, -12.473], [0.483, 5.572, -12.453], [-1.852, 4.297, -11.501], [-0.136, 10.513, -11.496], [-2.462, 8.559, -11.554], [-1.802, 13.084, -10.472], [0.71, 2.799, -10.87], [-1.941, 6.698, -9.903], [3.137, 5.007, -10.944], [2.078, 7.942, -9.709], [-2.36, 10.381, -9.565], [-5.988, 8.077, -9.466], [-1.954, 3.827, -8.838], [0.167, 6.068, -8.536], [0.025, 9.933, -8.487], [-4.029, 6.053, -8.418], [-3.898, 14.015, -8.56], [-0.042, 1.926, -8.438], [-4.365, 9.991, -8.226], [-4.13, 3.981, -6.998], [-3.944, 8.018, -6.958], [-4.047, 12.079, -7.126], [-0.019, -0.076, -7.01], [0.18, 3.982, -7.02], [-0.008, 7.972, -7.083], [-2.08, 12.007, -5.728], [-6.01, 7.988, -5.707], [-5.942, 12.035, -5.686], [1.988, 7.996, -5.725], [-1.986, 4.004, -5.766], [-1.95, 8.003, -5.697], [-2.001, 10.005, -4.164], [-6.003, 6.003, -4.164], [-6.003, 10.005, -4.164], [2.001, 6.003, -4.164], [-2.001, 2.001, -4.164], [-2.001, 6.003, -4.164], [0.0, 10.005, -2.616], [-4.002, 6.003, -2.616], [-4.002, 10.005, -2.616], [-4.002, 14.007, -2.616], [0.0, 2.001, -2.616], [0.0, 6.003, -2.616], [-4.002, 4.002, -1.308], [-4.002, 8.004, -1.308], [-4.002, 12.006, -1.308], [0.0, 0.0, -1.308], [0.0, 4.002, -1.308], [0.0, 8.004, -1.308], [-2.001, 12.006, 0.0], [-6.003, 8.004, 0.0], [-6.003, 12.006, 0.0], [2.001, 8.004, 0.0], [-2.001, 4.002, 0.0], [-2.001, 8.004, 0.0], [-2.001, 10.005, 1.549], [-6.003, 6.003, 1.549], [-6.003, 10.005, 1.549], [2.001, 6.003, 1.549], [-2.001, 2.001, 1.549], [-2.001, 6.003, 1.549], [0.0, 10.005, 3.098], [-4.002, 6.003, 3.098], [-4.002, 10.005, 3.098], [-4.002, 14.007, 3.098], [0.0, 2.001, 3.098], [0.0, 6.003, 3.098], [-4.002, 4.002, 4.406], [-4.002, 8.004, 4.406], [-4.002, 12.006, 4.406], [0.0, 0.0, 4.406], [0.0, 4.002, 4.406], [0.0, 8.004, 4.406], [-1.984, 11.965, 5.705], [-5.993, 8.006, 5.688], [-6.014, 12.107, 5.73], [1.996, 7.961, 5.752], [-1.993, 4.0, 5.77], [-1.984, 7.918, 5.706], [-5.974, 10.056, 7.166], [-5.886, 5.983, 7.212], [-2.012, 9.918, 7.22], [1.952, 9.963, 7.287], [-1.901, 5.988, 7.388], [2.072, 6.033, 7.451], [0.062, 1.929, 8.79], [-3.972, 5.988, 8.904], [-4.003, 10.113, 8.725], [-0.107, 9.971, 8.919], [-3.745, 14.03, 8.915], [-0.003, 6.085, 9.18], [-4.444, 8.14, 9.912], [0.803, 3.818, 10.069], [-3.243, 11.934, 10.238], [-0.439, 11.97, 10.274], [-7.324, 8.107, 10.303], [-0.59, 8.184, 10.59], [-1.972, 1.963, 10.737], [2.446, 6.023, 10.944], [-2.788, 8.344, 11.732], [-5.269, 10.374, 11.931], [-2.046, 5.571, 11.354], [-5.634, 6.349, 12.014], [-0.195, 3.466, 12.308], [0.933, 7.992, 12.511], [-4.13, 12.961, 13.347], [-1.702, 10.974, 12.835], [-0.324, 0.395, 13.26], [-4.099, 5.058, 14.045], [-5.731, 8.669, 14.232], [-3.092, 7.597, 14.497], [1.165, 5.362, 14.037], [-1.855, 3.533, 14.44], [-2.439, 14.14, 15.282], [-1.854, 9.964, 15.409], [0.524, 8.53, 15.333], [-0.34, 11.919, 16.725], [-7.421, 9.417, 16.491], [-0.849, 5.23, 17.36], [-4.424, 10.966, 15.57], [-2.11, 1.836, 18.889], [-4.837, 7.215, 18.608], [1.855, 3.348, 19.278], [-1.83, 8.835, 17.896], [-5.46, 14.383, 17.33], [-2.903, 4.937, 20.599], [-5.009, 8.797, 21.703], [0.16, 7.196, 20.405], [-2.067, 10.823, 20.917], [-7.738, 6.771, 20.424]]}}, {"contact_face": "(100)", "contact_strains_percent": [-2.7, -2.7], "area_angstrom2": 64.1, "formula": "Ga16In18P36Yb21", "electron_barrier_eV": 0.34, "hole_barrier_eV": 1.4, "interface_energy_J_per_m2": -2.6, "rough_electron_barriers_at_the_semiconductors_upper_and_lower_faces_from_the_field_in_its_middle_eV": [-0.02, 0.7], "k_mesh": [4, 4, 1], "largest_force_eV_per_angstrom": 0.129, "relaxation_settled": true, "thickest_mixed_layer_angstrom": 5.9, "contact_atoms": 21, "contact_atoms_over_3.6_angstrom_from_the_semiconductors": 0, "structure_from_the_learned_potential": {"lattice_angstrom": [[8.004, 0.0, 0.0], [0.0, 8.004, 0.0], [-1.188, 3.657, 36.474]], "species": ["P", "Yb", "In", "Yb", "Yb", "Yb", "P", "P", "P", "P", "Yb", "Yb", "Yb", "Yb", "In", "In", "In", "In", "P", "P", "P", "P", "Ga", "Ga", "Ga", "Ga", "P", "P", "P", "P", "In", "In", "In", "In", "P", "P", "P", "P", "Ga", "Ga", "Ga", "Ga", "P", "P", "P", "P", "In", "In", "In", "In", "P", "P", "P", "P", "Ga", "Ga", "Ga", "Ga", "P", "P", "P", "P", "In", "In", "In", "In", "P", "P", "P", "P", "Ga", "Ga", "Ga", "Ga", "Yb", "Yb", "Yb", "Yb", "P", "P", "In", "Yb", "Yb", "Yb", "Yb", "P", "Yb", "Yb", "Yb", "Yb", "Yb"], "cartesian_positions_angstrom": [[2.045, 6.96, -16.573], [4.341, 0.876, -15.912], [6.233, 3.605, -15.461], [0.917, 1.662, -15.364], [7.65, 6.413, -14.832], [2.963, 4.616, -14.573], [6.466, 1.095, -14.061], [5.527, 5.213, -13.351], [1.736, 5.987, -12.332], [2.273, 2.125, -12.622], [4.208, -0.17, -12.407], [7.778, 3.832, -12.086], [0.047, 0.235, -11.861], [3.931, 4.097, -11.151], [6.054, 1.877, -9.962], [1.929, 6.603, -9.773], [6.01, 6.624, -9.883], [2.077, 1.472, -9.795], [3.993, 5.95, -8.416], [7.948, 6.005, -8.336], [0.028, 1.989, -8.329], [4.063, 2.044, -8.35], [-0.004, -0.001, -6.993], [0.001, 3.992, -7.038], [4.016, 7.998, -7.042], [4.003, 4.009, -6.998], [5.995, -0.002, -5.718], [6.011, 4.004, -5.723], [2.019, 7.999, -5.726], [1.996, 4.007, -5.724], [6.003, 6.003, -4.164], [6.003, 2.001, -4.164], [2.001, 6.003, -4.164], [2.001, 2.001, -4.164], [8.004, 6.003, -2.616], [0.0, 2.001, -2.616], [4.002, 6.003, -2.616], [4.002, 2.001, -2.616], [0.0, 0.0, -1.308], [0.0, 4.002, -1.308], [4.002, 8.004, -1.308], [4.002, 4.002, -1.308], [6.003, 0.0, 0.0], [6.003, 4.002, 0.0], [2.001, 8.004, 0.0], [2.001, 4.002, 0.0], [6.003, 6.003, 1.549], [6.003, 2.001, 1.549], [2.001, 6.003, 1.549], [2.001, 2.001, 1.549], [8.004, 6.003, 3.098], [0.0, 2.001, 3.098], [4.002, 6.003, 3.098], [4.002, 2.001, 3.098], [0.0, 0.0, 4.406], [0.0, 4.002, 4.406], [4.002, 8.004, 4.406], [4.002, 4.002, 4.406], [6.007, 0.006, 5.759], [6.008, 3.984, 5.756], [2.0, 8.004, 5.701], [1.999, 3.992, 5.699], [1.999, 5.997, 7.202], [2.012, 2.0, 7.22], [5.969, 5.997, 7.274], [5.978, 1.997, 7.324], [3.936, 5.971, 8.862], [0.029, 5.98, 8.871], [0.067, 1.985, 8.911], [3.924, 1.992, 8.911], [0.825, 4.035, 10.099], [0.812, 7.936, 10.077], [3.482, 7.935, 10.226], [3.5, 4.038, 10.348], [6.027, 5.93, 11.045], [6.042, 2.076, 11.029], [2.009, 1.975, 12.039], [1.979, 5.918, 12.406], [7.778, -0.008, 12.352], [7.724, 4.006, 12.419], [4.519, 0.034, 12.936], [7.569, 2.0, 14.62], [6.96, 6.261, 14.732], [4.254, 3.547, 14.601], [2.788, 7.995, 15.494], [5.717, 0.712, 16.628], [3.483, 1.438, 18.738], [0.066, -0.047, 18.418], [4.882, 6.231, 17.882], [1.611, 4.508, 17.147], [6.47, 3.187, 18.018]]}, "structure_relaxed_in_r2scan": {"lattice_angstrom": [[8.004, 0.0, 0.0], [0.0, 8.004, 0.0], [-1.643, 3.012, 34.53]], "species": ["P", "Yb", "In", "Yb", "Yb", "Yb", "P", "P", "P", "P", "Yb", "Yb", "Yb", "Yb", "In", "In", "In", "In", "P", "P", "P", "P", "Ga", "Ga", "Ga", "Ga", "P", "P", "P", "P", "In", "In", "In", "In", "P", "P", "P", "P", "Ga", "Ga", "Ga", "Ga", "P", "P", "P", "P", "In", "In", "In", "In", "P", "P", "P", "P", "Ga", "Ga", "Ga", "Ga", "P", "P", "P", "P", "In", "In", "In", "In", "P", "P", "P", "P", "Ga", "Ga", "Ga", "Ga", "Yb", "Yb", "Yb", "Yb", "P", "P", "In", "Yb", "Yb", "Yb", "Yb", "P", "Yb", "Yb", "Yb", "Yb", "Yb"], "cartesian_positions_angstrom": [[2.689, 7.006, -15.49], [5.649, 2.443, -15.081], [8.352, 3.261, -16.708], [1.318, 1.247, -14.672], [8.14, 5.739, -14.629], [2.914, 4.274, -14.218], [6.792, 0.09, -14.413], [5.544, 4.696, -13.51], [1.786, 5.821, -12.162], [2.136, 2.087, -12.251], [4.165, -0.562, -12.822], [7.754, 3.917, -11.553], [0.036, 0.04, -11.846], [3.981, 4.019, -11.033], [5.938, 1.585, -10.09], [1.93, 6.544, -9.655], [5.99, 6.354, -10.067], [2.008, 1.392, -9.702], [4.04, 5.988, -8.379], [7.867, 6.032, -8.306], [-0.1, 2.014, -8.395], [4.057, 2.025, -8.38], [-0.041, 0.034, -7.014], [-0.046, 4.002, -7.06], [3.992, 8.007, -7.03], [3.978, 4.008, -7.031], [5.975, 0.008, -5.699], [5.976, 3.999, -5.71], [1.983, 8.011, -5.708], [1.967, 4.001, -5.733], [6.003, 6.003, -4.164], [6.003, 2.001, -4.164], [2.001, 6.003, -4.164], [2.001, 2.001, -4.164], [8.004, 6.003, -2.616], [0.0, 2.001, -2.616], [4.002, 6.003, -2.616], [4.002, 2.001, -2.616], [0.0, 0.0, -1.308], [0.0, 4.002, -1.308], [4.002, 8.004, -1.308], [4.002, 4.002, -1.308], [6.003, 0.0, 0.0], [6.003, 4.002, 0.0], [2.001, 8.004, 0.0], [2.001, 4.002, 0.0], [6.003, 6.003, 1.549], [6.003, 2.001, 1.549], [2.001, 6.003, 1.549], [2.001, 2.001, 1.549], [8.004, 6.003, 3.098], [0.0, 2.001, 3.098], [4.002, 6.003, 3.098], [4.002, 2.001, 3.098], [0.0, 0.0, 4.406], [0.0, 4.002, 4.406], [4.002, 8.004, 4.406], [4.002, 4.002, 4.406], [6.001, 0.017, 5.754], [6.006, 3.986, 5.751], [2.0, 8.011, 5.707], [2.002, 3.981, 5.698], [2.049, 5.989, 7.203], [2.025, 1.999, 7.26], [5.967, 6.002, 7.283], [5.952, 2.002, 7.354], [3.94, 5.945, 8.886], [0.077, 5.992, 8.838], [0.066, 1.995, 8.925], [3.909, 2.004, 8.974], [0.741, 4.026, 10.145], [0.815, 7.959, 10.084], [3.472, 7.914, 10.28], [3.513, 4.034, 10.472], [6.073, 6.016, 10.793], [5.979, 1.938, 10.911], [1.793, 1.984, 12.166], [1.714, 5.948, 12.374], [7.637, -0.037, 12.208], [7.389, 4.014, 12.296], [4.377, -0.279, 12.939], [7.064, 1.896, 14.261], [7.099, 6.093, 14.464], [4.571, 4.195, 13.358], [3.579, 9.633, 15.205], [5.862, 0.622, 16.65], [3.635, 1.178, 18.596], [0.739, 0.324, 16.864], [3.962, 6.472, 15.953], [1.485, 4.011, 16.854], [5.729, 3.426, 17.154]]}}], "notes_on_the_results": {"notes": ["in cell 1 the two interfaces together are rich in the semiconductor's anions, as the search could choose among a face's endings and add atoms; a real contact with fewer to draw on could have another barrier", "in cell 2 none of the contact's atoms is clear of the semiconductor's, so the Fermi level is the reacted layer's, which needn't be a metal", "Yb's 4f shell is in the valence; the metal's lattice, and so the strain energy that the interface energy rests on, depends on how that shell is treated", "a thin film of so reactive a metal may not keep the strain whose energy is taken out of the interface energy, and that strain energy is worth under 0.01 J/m², or under 1% of the interface energy", "at electron barriers under 0.15 eV the Fermi level is inside r²SCAN's own conduction band, whose electrons may hold the barrier up", "in all of its cells the two crystals have mixed, so the interface isn't abrupt: the barrier there is that of the mixed layer found, and not of the contact's own crystal and face, and the interface energy includes the heat of that reaction, as far as this thin cell and short search let it go", "the search could add or remove atoms at the chemical potentials given, as if from a reservoir, and the interface energy includes what that gained; had the two crystals been their only source, with pure elements left over or the alloy's proportions shifted, the same cells would give −2.52 J/m², or less if those elements reacted in turn", "in cells 1 and 2 the thin contact has sheared, changed its structure or lost its order, as most atoms in its middle have left its crystal's sites, and the interface energy includes what that gained", "the learned potential has this contact's own cell up to 9% from r²SCAN's, so its choice of cells is less sure", "along (001) this ordered alloy is a stack of pure planes, and the search tried only three of each face's four endings, so which parent compound's layer meets the contact, and a surplus of up to a plane, may come from that limit or from only a slight preference"]}, "run_times": ["structure search with the learned potential PET-MAD, 2 runs (91 to 140 atoms): 379 to 688 s each on 16 vCPUs (AMD EPYC).", "r²SCAN relaxation in our DFT code, 2 runs (91 to 140 atoms): 1,493 to 3,900 s each on 16 vCPUs (AMD EPYC).", "r²SCAN single point in our DFT code, 2 runs (91 to 140 atoms): 771 to 3,032 s each on 16 vCPUs (AMD EPYC, Intel Xeon).", "r²SCAN relaxation of the bulk contact, strained and unstrained, in our DFT code, 2 runs (1 atoms): 29 to 41 s each on 4 vCPUs (AMD EPYC)."]}